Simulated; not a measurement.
{"formula": "V6MoIr", "space_group": "Amm2", "property": "optical response and colour of a metal", "method": {"name": "r²SCAN", "program": "dft", "known_error": "In our tests on 21 metals, its reflectance near 633 nm missed the measured one by 4 percentage points in the median, but by 19 to 28 in copper, TiN and AuAl₂, and in an earlier test by 38 in VN."}, "notes": ["The spectrum is that of independent particles, without local fields or spin–orbit coupling. The free electrons' damping isn't calculated, but taken as 0.1 eV. The transitions between bands are smeared by 0.1 eV, and their lifetimes, which would smooth peaks and dips, are left out.", "A reflectance is a flat surface's at normal incidence, and the colour is that of its mirror reflection in daylight. They and ε are means over polarisations. The film is free-standing and has that mean ε, and the sunlight is AM1.5G. The sphere is far smaller than the wavelength, and a value for a range is a mean over photon energy. The dip is the lowest clear local minimum from 390 to 750 nm, and its place is only rough.", "The lowest plasmon is taken as the first energy at which ε₁ rises through zero with an ε₂ under 2, or under 5 if that zero is sharp. The strongest peak of energy loss can lie far higher. Over 8 eV ε₁ often grazes zero, so the plasmon can be many eV wide, and another zero could have counted. Its energy hasn't been tested against measurement."], "values": {"unscreened_plasma_energy_of_free_electrons_eV": 5.14, "least_unscreened_plasma_energy_over_polarisations_eV": 4.65, "polarisation_of_plasmon_and_onset": "along b", "lowest_plasmon_eV": 11.06, "interband_onset_eV": null, "reflectance_percent": {"450 nm": 55, "550 nm": 58, "633 nm": 62, "650 nm": 63}, "permittivity_at_633_nm": {"ε1": -4.5, "ε2": 30}, "dip_in_reflectance": {"wavelength_nm": 460, "reflectance_percent": 55}, "interband_ε2": {"0.5 eV": 92, "0.75 eV": 73, "1 eV": 54, "1.25 eV": 44, "1.5 eV": 37, "2 eV": 28, "3 eV": 26, "5 eV": 10}, "plasmonic_quality_−ε1/ε2_at_633_nm": 0.15, "colour_CIELAB": {"L*": 81, "a*": 2, "b*": 3, "C*": 4}, "sunlight_absorbed_by_an_opaque_piece_percent": 35, "daylight_through_a_10_nm_film_percent": 17, "width_of_hyperbolic_range_eV": 0.0, "absorption_of_a_small_sphere_in_water_um2_per_um3": {"400 to 700 nm": 9.8, "700 to 1350 nm": 3.4}, "mean_interband_ε2_from_800_to_2500_nm": 57}, "structure": {"cell": {"a": 4.232, "b": 6.012, "c": 8.483}, "sites": [["V", "2a", 0, 0, 0], ["V", "2b", 0.5, 0, 0.2436], ["V", "4d", 0, 0.2439, 0.247], ["V", "4e", 0.5, 0.2482, 0.997], ["Mo", "2a", 0, 0, 0.4964], ["Ir", "2b", 0.5, 0, 0.7502]], "relaxed_in": "r²SCAN", "starting_structure": "a guess, made by putting other elements into another crystal's structure, and relaxing or resizing it with learned potentials"}, "ground_state": {"method": "r²SCAN", "program": "dft", "energy_above_hull_meV_per_atom": 4, "magnetic_order": "none"}, "notes_on_the_results": {"notes": ["The free electrons' plasma energy is 5.14 eV (4.9 along a, 5.8 along b and 4.6 along c). The plasmon is given for light polarised along b, where the crystal conducts best. That polarisation's ε₁ first rises through zero at 2.37 eV, but with an ε₂ of 23 that is too damped to count as a plasmon. The lowest zero that is sharp, or has little loss, is the plasmon at 11.06 eV.", "For light polarised along b, the ε₂ of the transitions between bands is already over 1 at 0.3 eV, the lowest energy that is looked at, so no onset is given. A clear window, in which it stays under 1 just above the plasmon, is looked for only where the plasmon lies under 5 eV.", "At 633 nm, depending on the polarisation, it reflects 59% along a, 63% along b and 65% along c, a contrast of 6 points.", "The absorption of a small sphere of it in water has no strong, clear peak between 0.5 and 5 eV, but rises to 42 μm² per μm³ by 5 eV. The sphere's plasmon needs ε₁ near −3.5 and a small ε₂.", "From 2.14 eV to 2.39 eV, ε₁ is negative for one polarisation and positive for another, and that is the widest of several such stretches. But to count as hyperbolic it has to be larger in size than ε₂ in both, and no such range is 0.05 eV wide. Within that stretch it comes nearest at 2.30 eV, where ε is 1.7 + 27i along a, −0.88 + 23i along b and −1.6 + 23i along c."]}, "run_times": {"this_property": ["r²SCAN single point with independent-particle optics (8 atoms, 490 k-points, 75 empty bands, k·p interpolation between the k-points): 39 min on 4 vCPUs (AMD EPYC)."]}}